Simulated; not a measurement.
{"formula": "MgMn2Se3", "space_group": "Immm", "property": "relaxed structure and formation energy", "method": {"name": "r²SCAN", "program": "dft", "known_error": "On compounds other than oxides and halides in our tests, it missed measured formation enthalpies by 0.06 eV per atom and volumes by 1.6% on average. Its competing phases and elements may have used any of our builds. Put on one zero, their energies agreed within 0.13 meV per atom in nine of ten, but about one magnetic run in fifty ended in another state."}, "notes": ["A learned potential took the relaxation's first steps, and DFT finished it. No distortion of lower symmetry was looked for, except any that an order of spins or orbitals brings, so the crystal may be unstable against one.", "The hull is built from a list of measured and predicted phases of these elements, in the same method. Most of those were relaxed by a learned potential and then loosely by DFT, which in a few left the potential's cell as it was.", "In our tests the cohesive energies of 22 transition metals missed by 0.4 eV per atom on average, and a compound carries its elements' errors in proportion.", "A label such as Se1 counts that element's sites, in the structure's order.", "The formation energy is relative to hcp Mg, antiferromagnetic δ-Mn (lower in r²SCAN than its usual form) and trigonal Se.", "Our list of phases has no other structure of this formula, so none was compared.", "A non-collinear magnetic order, of which none was calculated, may be lower.", "Its gap is called direct or indirect in the zone of the magnetic cell, which is twice as large as the crystal's primitive cell and folds its bands.", "r²SCAN can choose the wrong magnetic order, or give one to a crystal that really has none."], "caution": "Some of these results are doubtful; see the notes after them.", "values": {"formation_energy_eV_per_atom": -1.082, "energy_above_hull_meV_per_atom": 36, "cohesive_energy_eV_per_atom": 3.71, "band_gap_eV": 1.69, "gap_is_direct": false, "least_direct_gap_eV": 1.76, "density_g_per_cm3": 5.09, "volume_Å3_per_atom": 20.16, "magnetic_order": "antiferromagnetic", "kind_of_order_is_decided_in_this_method": true, "net_moment_μB_per_formula_unit": 0.0, "dimensions_of_bonding": 3, "is_polar": false, "nearest_neighbours_Å": {"Mn–Se": 2.71, "Mg–Se": 2.72}, "neighbours": {"Mg": "6 Se (2 at 2.72 and 4 at 2.73 Å) [MgSe₆ octahedron]", "Mn": "6 Se (2 at 2.71 and 4 at 2.72 Å) [MnSe₆ octahedron]", "Se1": "4 Mn at 2.72 Å and 2 Mg at 2.72 Å", "Se2": "4 Mn (2 at 2.71 and 2 at 2.72 Å) and 2 Mg at 2.73 Å"}, "shortest_distances_of_other_pairs_Å": {"Mn–Mn": 3.85, "Mg–Mn": 3.85, "Mg–Mg": 3.85}, "lowest_mixture_of_other_formulas": [{"formula": "MnSe", "space_group": "F-43m", "share_of_atoms": 0.667, "formation_energy_eV_per_atom": -0.94, "structure_is_from": "the Materials Project"}, {"formula": "MgSe", "space_group": "P6_3mc", "share_of_atoms": 0.333, "formation_energy_eV_per_atom": -1.473, "structure_is_from": "the Materials Project"}], "energy_above_that_mixture_meV_per_atom": 36}, "structure": {"cell": {"a": 3.851, "b": 5.444, "c": 11.544}, "sites": [["Mg", "2a", 0, 0, 0], ["Mn", "4i", 0, 0, 0.3334], ["Se", "2d", 0.5, 0, 0.5], ["Se", "4j", 0.5, 0, 0.1676]], "relaxed_in": "r²SCAN", "before_relaxation": {"source": "a calculated one from the Alexandria database", "space_group": "Immm", "cell": {"a": 3.87, "b": 5.46, "c": 11.624}, "sites": [["Mg", "2a", 0, 0, 0], ["Mn", "4i", 0, 0, 0.3337], ["Se", "2d", 0.5, 0, 0.5], ["Se", "4j", 0.5, 0, 0.1686]]}}, "notes_on_the_results": {"notes": ["Through its 6 Se, Mg shares edges with 2 Mg and 10 Mn, and corners with 2 Mg (Mg–Se–Mg 180°) and 4 Mn. Through its 6 Se, Mn shares edges with 5 Mg and 7 Mn, and corners with 2 Mg and 4 Mn (Mn–Se–Mn 179 to 180°).", "The MnSe in the mixture lies 40 meV per atom below its usual form, which is in space group Fm-3m (COD 1541251).", "The MgSe in the mixture lies 11 meV per atom below a measured form, which is in space group Fm-3m (COD 9008673).", "In its magnetic order, a distortion shifts atoms by up to 0.02 Å, which is averaged out in the structure that is given. Before that averaging, Mn has 6 Se (3 at 2.71, 2 at 2.72 and 1 at 2.74 Å).", "Without a U, the gap in r²SCAN of a compound with moments on an open d shell can be several times too narrow."]}, "run_times": {"relaxation_and_ground_state": ["The learned potential PET-OMat, first guess at the structure, which DFT may not use (6 atoms): 12 s on 4 vCPUs (AMD EPYC).", "r²SCAN single point, 11 runs (spin-polarised): from 8 s (6 atoms, 72 k-points) to 18 s (6 atoms, 384 k-points) on 4 vCPUs (AMD EPYC), summing to 2.1 min.", "r²SCAN single point, 5 runs (12 atoms, spin-polarised): from 7 s (120 k-points, light settings) to 11 s (180 k-points) on 16 vCPUs (AMD EPYC), summing to 43 s.", "r²SCAN relaxation (6 atoms, 144 k-points, spin-polarised, 5 steps): 17 s on 4 vCPUs (AMD EPYC).", "r²SCAN relaxation (12 atoms, 36 k-points, spin-polarised, 5 steps): 8 s on 16 vCPUs (AMD EPYC).", "r²SCAN single point with band energies, 2 runs (12 atoms, 180 k-points, spin-polarised): 13 s (bands at 24 k-points) and 24 s (bands at 103 k-points) on 16 vCPUs (AMD EPYC).", "Together these used 34 vCPU-minutes."]}}